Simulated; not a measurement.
{"material": "amorphous Hf₄₅Al₂₆Nb₂₃Si₆ oxide", "family": "amorphous high-κ oxides", "design": {"base": "Hf", "second": "Nb", "second_percent": 23, "third": "Al", "third_percent": 26, "fourth": "Si", "fourth_percent": 6, "nitrogen": 0}, "nominal_atomic_percent": {"Al": 8.71, "Hf": 15.08, "Nb": 7.71, "O": 66.5, "Si": 2.01}, "method": "One cell of this glass, which learned potentials quenched from the melt and DFT then relaxed. One cell's values scatter about the glass's. Springs kept the hot anions from pairing. So fast a quench leaves more disorder than a real glass has, and the composition may really crystallise or unmix. VASP then calculated the cells in r²SCAN+rVV10 at one k-point, without spin. A cell counts as relaxed if no force is over 0.15 eV/Å. A learned potential proposes how the ions follow a strain or a field, and directions in which it slides are pinned. That can leave one cell's modulus a fifth too high. The moduli are Voigt's averages, an upper bound. Neighbours are counted within 1.32 times the cation's usual distance to its three nearest anions, and their means are over the cations. The mean bond length averages each kind of bond's median. The formation energy is from the elements' crystals and molecules, whose runs had their own cutoff and k-meshes, with no correction. The electrons' responses are plain r²SCAN's. The spectrum is of independent electrons on a finer mesh, with the empty bands raised by HSE06's shift. Tauc's line is fitted where α is 30,000 to 200,000 per cm, and no gap is given where it ends well below the cells' lowest transitions. The index is at 633 nm, from ε∞ in a finite field, with that spectrum's dispersion.", "check_against_measurements": {"summary": "Against measurements on dense films and bulk glasses of oxides and oxynitrides, this method's mean error, and its root-mean-square error in a change, were: density 1% low and 5% (45 cases); Young's modulus 18% low and 21% (29 cases); index 1% high and 3% (34 cases); dielectric constant κ 3% low and 37% (76 cases); Tauc gap 13% low and 23% (31 cases, and 1 with no value). Over amorphous materials of all sorts, they were 1% high and 2% for 50 bond lengths, and 1% high and 13% for 53 coordination numbers. No formation energy or thermal conductivity was compared.", "properties": {"density": {"bar": "met", "least_change_taken_as_resolved": "12%"}, "Young's modulus": {"bar": "missed, with an error in a change of 21% (23% among films), against a bar of 11% and 64% for predicting no change", "least_change_taken_as_resolved": "26%"}, "refractive index": {"bar": "missed, with an error in a change of 4.1% among films, against a bar of 3.5% and 19% for predicting no change", "least_change_taken_as_resolved": "7%"}, "dielectric constant κ": {"bar": "missed, with an error in a change of 37% (45% among films), against a bar of 15% and 90% for predicting no change", "least_change_taken_as_resolved": "57%"}, "Tauc gap": {"bar": "missed, with an error in a change of 23%, against a bar of 9% and 39% for predicting no change", "least_change_taken_as_resolved": "26%"}, "mean bond length": {"bar": "missed, with an error in a change of 2.7% among films, against a bar of 2% and 22% for predicting no change", "least_change_taken_as_resolved": "4%"}, "mean coordination number": {"bar": "missed, with an error in a change of 13% (15% among films), against a bar of 10% and 69% for predicting no change", "least_change_taken_as_resolved": "17%"}}}, "atoms_in_the_cell": {"Al": 9, "Hf": 15, "Nb": 7, "O": 65, "Si": 2}, "density_g_per_cm3": 6.597, "youngs_modulus_gpa": 138.185, "mean_coordination": 5.758, "mean_bond_length_angstrom": 2.004, "formation_energy_ev_per_atom": -3.334, "bulk_modulus_gpa": 111.924, "shear_modulus_gpa": 53.385, "failures": [], "structure_from_the_learned_potential": {"cubic_cell_side_angstrom": 10.592, "positions_angstrom": {"Al": [[7.162, 8.008, 0.918], [1.376, 1.786, 2.019], [1.379, 10.281, 10.138], [8.89, 1.264, 4.916], [9.914, 1.352, 10.054], [0.774, 1.468, 7.321], [6.995, 1.696, 9.905], [4.664, 3.348, 10.432], [6.162, 7.609, 6.139]], "Hf": [[5.52, 5.22, 4.468], [1.304, 7.761, 2.061], [4.201, 8.256, 3.678], [6.277, 10.584, 4.033], [2.998, 3.423, 6.07], [1.24, 10.512, 4.799], [7.861, 3.207, 1.951], [5.985, 2.264, 6.443], [2.785, 4.996, 2.807], [10.576, 4.911, 0.83], [2.388, 7.067, 5.873], [8.539, 6.057, 3.84], [3.798, 0.835, 8.861], [3.839, 6.375, 8.512], [10.541, 3.511, 4.102]], "Nb": [[9.756, 8.337, 9.96], [9.697, 8.795, 6.384], [8.746, 3.407, 7.351], [6.619, 9.133, 8.55], [7.082, 5.04, 9.854], [4.468, 2.158, 2.831], [9.141, 8.959, 3.076]], "O": [[0.308, 10.323, 6.719], [8.797, 2.305, 3.521], [8.468, 1.787, 0.363], [0.495, 3.545, 10.061], [10.126, 6.579, 10.417], [10.173, 10.232, 9.558], [0.741, 1.065, 0.581], [7.777, 8.026, 9.69], [7.902, 10.353, 2.958], [6.999, 6.283, 5.295], [4.105, 3.632, 1.541], [7.358, 0.096, 9.173], [2.288, 6.859, 3.7], [8.395, 4.99, 8.291], [0.995, 8.673, 0.248], [6.25, 1.858, 2.369], [9.514, 4.514, 2.583], [3.297, 8.394, 1.798], [7.186, 2.575, 8.272], [9.979, 2.34, 5.915], [1.206, 3.548, 2.163], [7.481, 7.623, 2.652], [2.89, 5.322, 6.748], [1.543, 3.191, 7.657], [7.014, 4.635, 3.212], [3.843, 7.43, 10.122], [0.511, 9.411, 2.986], [5.069, 4.025, 6.072], [1.789, 0.65, 8.646], [4.502, 6.912, 5.372], [9.835, 2.003, 8.359], [0.506, 7.82, 5.74], [7.575, 3.471, 5.966], [4.833, 10.022, 2.893], [3.007, 1.209, 2.269], [2.773, 9.149, 4.802], [8.85, 8.896, 1.061], [2.376, 5.209, 9.309], [9.639, 10.257, 4.76], [1.717, 5.898, 1.341], [7.345, 0.882, 5.669], [4.542, 6.114, 2.951], [6.671, 6.322, 0.425], [5.692, 7.289, 7.851], [5.702, 8.97, 0.398], [3.073, 2.765, 9.768], [8.601, 4.432, 0.341], [3.966, 3.66, 3.979], [9.864, 8.019, 8.068], [1.987, 1.495, 5.869], [4.183, 2.063, 7.317], [10.068, 7.047, 2.692], [6.483, 3.429, 0.285], [9.618, 4.966, 5.142], [5.224, 1.606, 10.067], [5.822, 8.905, 4.955], [2.837, 7.82, 7.564], [7.583, 8.794, 6.936], [3.224, 10.045, 10.382], [8.807, 7.982, 4.752], [4.997, 10.006, 8.115], [5.194, 4.715, 9.287], [0.705, 1.485, 3.608], [1.742, 4.306, 4.601], [5.018, 1.539, 4.701]], "Si": [[1.866, 3.714, 9.19], [4.073, 8.75, 0.389]]}}, "structure_relaxed_by_dft": {"cubic_cell_side_angstrom": 10.551, "positions_angstrom": {"Al": [[7.112, 7.937, 1.001], [1.475, 1.751, 1.992], [1.395, 10.364, 10.062], [8.774, 1.095, 4.608], [10.011, 1.655, 9.919], [0.696, 1.468, 7.198], [7.057, 1.779, 9.734], [4.687, 3.393, 10.341], [6.12, 7.51, 6.259]], "Hf": [[5.546, 5.121, 4.555], [1.229, 7.663, 1.884], [4.168, 8.067, 3.666], [6.197, 10.376, 4.117], [2.983, 3.379, 6.037], [1.282, 10.424, 4.778], [7.844, 3.337, 1.846], [5.997, 2.169, 6.425], [2.812, 4.96, 2.816], [0.024, 4.892, 0.801], [2.314, 6.961, 5.825], [8.512, 6.049, 3.925], [3.797, 0.871, 8.812], [3.7, 6.345, 8.507], [10.521, 3.381, 4.043]], "Nb": [[9.716, 8.491, 10.014], [9.637, 8.734, 6.459], [8.746, 3.555, 6.979], [6.547, 9.055, 8.704], [6.976, 5.29, 9.773], [4.54, 2.175, 2.762], [9.191, 8.919, 3.14]], "O": [[0.342, 10.215, 6.735], [8.793, 2.335, 3.342], [8.517, 1.994, 0.245], [0.416, 3.418, 9.98], [10.267, 6.831, 0.335], [10.086, 10.335, 9.558], [0.809, 1.142, 0.542], [7.794, 7.77, 9.782], [7.958, 10.43, 3.224], [7.003, 6.223, 5.391], [4.11, 3.651, 1.492], [7.362, 0.023, 9.285], [2.268, 6.813, 3.652], [8.272, 4.939, 8.142], [1.04, 8.795, 0.188], [6.28, 1.952, 2.197], [9.555, 4.595, 2.608], [3.214, 8.36, 1.802], [7.156, 2.482, 8.065], [9.886, 2.17, 5.695], [1.212, 3.498, 2.121], [7.515, 7.545, 2.716], [2.829, 5.267, 6.781], [1.503, 3.186, 7.566], [7.04, 4.691, 3.203], [3.684, 7.448, 10.088], [0.548, 9.365, 2.902], [4.992, 3.952, 6.127], [1.768, 0.737, 8.574], [4.477, 6.746, 5.405], [9.767, 2.103, 8.151], [0.391, 7.618, 5.836], [7.391, 3.456, 5.725], [5.051, 9.653, 2.742], [3.107, 1.147, 2.235], [2.752, 9.031, 4.801], [8.726, 8.99, 1.153], [2.127, 5.234, 9.301], [9.736, 10.126, 4.76], [1.79, 5.799, 1.328], [7.34, 0.81, 5.628], [4.575, 6.054, 2.992], [6.385, 6.317, 0.569], [5.655, 7.157, 7.969], [5.668, 8.883, 0.276], [3.082, 2.825, 9.654], [8.561, 4.742, 0.316], [3.996, 3.62, 3.965], [9.855, 7.979, 8.198], [1.95, 1.488, 5.795], [4.126, 1.92, 7.168], [10.073, 7.073, 2.951], [6.522, 3.559, 0.129], [9.522, 4.738, 5.355], [5.263, 1.678, 9.948], [5.679, 8.797, 5.114], [2.806, 7.799, 7.476], [7.542, 8.668, 7.076], [3.241, 10.086, 10.351], [8.673, 8.008, 4.843], [5.012, 9.946, 8.12], [5.091, 4.791, 9.231], [0.745, 1.426, 3.537], [1.729, 4.286, 4.569], [5.013, 1.434, 4.569]], "Si": [[1.799, 3.692, 9.1], [4.007, 8.746, 0.406]]}}, "run_times": ["melt and quench on the learned potential PET-MAD-S 1.6 (with VASP's single points, to correct its pressure), 6 runs (96 to 99 atoms): 6,571 to 7,420 s each on 4 vCPUs (AMD EPYC).", "r²SCAN+rVV10 relaxation in VASP, 6 runs (96 to 99 atoms): 323 to 1,221 s each on 16 vCPUs (AMD EPYC, Intel Xeon).", "r²SCAN response to a field in VASP, 4 runs (98 to 99 atoms): 1,898 to 2,838 s each on 16 vCPUs (AMD EPYC).", "r²SCAN+rVV10 force constants in VASP, 4 runs (98 to 99 atoms): 460 to 1,072 s each on 16 vCPUs (AMD EPYC, Intel Xeon).", "r²SCAN+rVV10 elastic constants in VASP, 6 runs (96 to 99 atoms): 1,086 to 1,754 s each on 16 vCPUs (AMD EPYC).", "HSE06 levels in VASP, 4 runs (98 to 99 atoms): 135 to 292 s each on 16 vCPUs (AMD EPYC, Intel Xeon).", "r²SCAN optical spectrum in VASP, 4 runs (98 to 99 atoms): 591 to 776 s each on 16 vCPUs (AMD EPYC)."]}